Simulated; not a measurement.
{"formula": "BaNpSe3", "space_group": "Pnma", "property": "magnetic ground state among collinear orders", "method": {"name": "r²SCAN+rVV10", "program": "dft", "known_error": "On compounds of Ce, Yb and the actinides in our tests, it told rightly whether a magnet has a net moment or is an antiferromagnet in 29 of 41, and gave moments to 30 of 43 that have no magnetic order."}, "notes": ["The moments are spins alone, and a site's is that within a sphere whose radius is about 0.4 of its atom's shortest bond.", "A label such as Se1 counts that element's sites, in the structure's order.", "A partly filled 5f shell has several states in r²SCAN, and a calculation can end in one that is up to 0.1 eV per atom above the lowest, with another gap and another ranking of the magnetic orders.", "The moments on neptunium are the spins alone, without the orbital moment, which opposes the spin and is usually as large or larger. The real moments on neptunium, and their order, may be quite different, or they may vanish.", "The fillings of the 5f orbitals in these states weren't compared, so some of the difference between them may not be a coupling of the spins.", "r²SCAN puts the filled 5f levels of neptunium too high and the empty ones too low, so the real gap may be much wider than r²SCAN's."], "caution": "Some of these results are doubtful; see the notes after them.", "structure": {"cell": {"a": 8.99, "b": 4.321, "c": 15.275}, "sites": [["Ba", "4c", 0.0762, 0.25, 0.1777], ["Np", "4c", 0.3299, 0.25, 0.9427], ["Se", "4c", 0.1993, 0.25, 0.782], ["Se", "4c", 0.3377, 0.25, 0.5098], ["Se", "4c", 0.477, 0.25, 0.1079]], "relaxed_in": "r²SCAN+rVV10", "starting_structure": "a calculated one from the Alexandria database"}, "values": {"magnetic_order": "antiferromagnetic", "kind_of_order_is_decided_in_this_method": true, "net_moment_μB_per_formula_unit": 0.0, "site_moments_μB": {"Np": [3.03, -3.03], "Se1": [0.06, -0.06], "Se2": [0.07, -0.07], "Se3": [0.09, -0.09]}, "list_of_orders": [{"order": "the ground state's order (spins opposed in none of the Np–Np pairs at 4.13 Å, all at 6.48 Å and half at 7.44 Å)", "energy_meV_per_magnetic_atom": -86}, {"order": "spins opposed in half of the Np–Np pairs at 4.13 Å, half at 6.48 Å and none at 7.44 Å", "energy_meV_per_magnetic_atom": -72}, {"order": "spins opposed in all of the Np–Np pairs at 4.13 Å, all at 6.48 Å and all at 7.44 Å", "energy_meV_per_magnetic_atom": -71}, {"order": "spins opposed in half of the Np–Np pairs at 4.13 Å, half at 6.48 Å and half at 7.44 Å", "energy_meV_per_magnetic_atom": -71}, {"order": "parallel spins", "energy_meV_per_magnetic_atom": 0}]}, "ground_state": {"method": "r²SCAN+rVV10", "program": "dft", "energy_above_hull_meV_per_atom": 0}, "notes_on_the_results": {"notes": ["By their coarse meshes of k-points, the list's energies can be several meV off.", "Spins are parallel out to 4.32 Å, and opposed in all of the Np–Np pairs at 6.55 Å and in none at 7.38 Å.", "This is the lowest state found from ten collinear starts. The list's distances and energies, per Np, are from rougher runs with fewer k-points, on the structure relaxed from parallel spins. With the two compared states relaxed and with the full k-points, this state lies 92 meV per Np below parallel spins. The list leaves out further states, from −71 up.", "Its bands and formation energy have no values with spin–orbit coupling, since the further runs for that didn't find the crystal's gap again, even without the coupling.", "The sizes of their spin moments in μB with the coupling, and in brackets without it, are: Np 2.97 (3.15), Se 0.10 (0.11)."]}}